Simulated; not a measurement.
{"formula": "K2CuP4O12", "space_group": "Cc", "property": "orbital make-up of the electronic states", "method": {"name": "r²SCAN+U (U = 3 eV on Cu), with Löwdin's projections of the states", "program": "our DFT code", "known_error": "In our tests on eleven compounds of Cr to Ni, VASP's U, which acts on other orbitals than our DFT code's, gave the d states 1 to 9 points more of the valence edge, in one made the lowest empty state another band's, and moved the d states' centre up by up to 0.4 eV and the anion's p down by up to 0.6 in the five where those were compared, while another choice of orbitals often changes a share by 10 to 60% of itself."}, "notes": ["Our DFT code projects the states on free atoms' orbitals, made orthogonal by Löwdin's method, and our own script averages over energy, so counts and shares are approximate.", "A shell's centre is the mean energy of the middle 80% of its filled states, over all its element's atoms, and its marks are the means around their 10% and 90% points. Its count includes its share of the bonds, so a formally empty shell has one too.", "Energies are from the valence-band top, and states are counted down to −12 eV, or −17 for K 3p. A shell may have gaps between its marks, so its centre is a mean and needn't be a level. Weight in a distant band can pull a mark far out, and the centre too.", "The U lowers the filled states of the shell that it acts on and raises the empty ones, so these figures depend on its size.", "The shares of the highest filled and the lowest empty state are means over any states that are degenerate with them. Those within 0.3 eV can differ, since a flatter band nearby can outweigh that state.", "The rest of the states lies in shells that aren't named, such as most elements' outer s, or in no orbital, as between the atoms. Most metals' empty p shells aren't projected on, so their neighbours' counts and shares take in part of that weight.", "The remaining notes are on the crystal's structure and ground state.", "In our tests on ten oxides and oxychlorides of divalent Cu, the gap in r²SCAN with a U missed measured ones by 0.4 eV on average, and was from 1.0 too narrow to 0.4 too wide.", "r²SCAN+U can choose the wrong magnetic order, or give one to a crystal that really has none."], "caution": "Some of these results are doubtful; see the notes after them.", "values": {"filled_shells": {"K 3p": {"electrons_per_atom": 6.0, "centre_eV": -10.51, "lower_mark_eV": -10.7, "upper_mark_eV": -10.3}, "Cu 3d": {"electrons_per_atom": 9.1, "centre_eV": -2.75, "lower_mark_eV": -5.1, "upper_mark_eV": -0.8}, "P 3p": {"electrons_per_atom": 1.2, "centre_eV": -5.65, "lower_mark_eV": -10.1, "upper_mark_eV": -1.7}, "O 2p": {"electrons_per_atom": 5.0, "centre_eV": -2.86, "lower_mark_eV": -7.3, "upper_mark_eV": -0.6}}, "shares_within_0.3_eV_of_the_valence_band_top_percent": {"O 2p": 75, "Cu 3d": 21, "P 3p": 1, "the rest": 3}, "shares_within_0.3_eV_of_the_conduction_band_bottom_percent": {"Cu 3d": 74, "O 2p": 18, "P 3p": 2, "the rest": 6}, "shares_of_the_highest_filled_state_percent": {"O 2p": 69, "Cu 3d": 27, "P 3p": 1, "the rest": 3}, "shares_of_the_lowest_empty_state_percent": {"Cu 3d": 74, "O 2p": 18, "P 3p": 2, "the rest": 6}, "other_spins_edge_below_the_valence_band_top_eV": 0.07, "other_spins_edge_above_the_conduction_band_bottom_eV": 2.98, "top_and_bottom_have_opposite_spins": false}, "structure": {"cell": {"a": 10.93, "b": 12.225, "c": 7.907, "beta": 100.58}, "sites": [["K", "4a", 0, 0.1283, 0], ["K", "4a", 0.1963, 0.3618, 0.809], ["Cu", "4a", 0.3633, 0.1585, 0.1513], ["P", "4a", 0.0269, 0.1583, 0.4815], ["P", "4a", 0.1836, 0.3139, 0.3245], ["P", "4a", 0.2489, 0.0703, 0.7351], ["P", "4a", 0.4795, 0.0744, 0.5953], ["O", "4a", -0.0036, 0.3527, 0.9519], ["O", "4a", 0.0782, 0.2233, 0.3318], ["O", "4a", 0.0989, 0.4169, 0.2489], ["O", "4a", 0.1455, 0.0876, 0.5654], ["O", "4a", 0.2184, 0.1365, 0.8788], ["O", "4a", 0.2534, 0.2791, 0.1864], ["O", "4a", 0.2528, 0.3433, 0.4964], ["O", "4a", 0.2631, 0.0512, 0.2531], ["O", "4a", 0.37, 0.1233, 0.6816], ["O", "4a", 0.4329, 0.4189, 0.8914], ["O", "4a", 0.4624, 0.046, 0.0659], ["O", "4a", 0.4957, 0.2643, 0.1144]], "relaxed_in": "r²SCAN+U (U = 3 eV on Cu)", "starting_structure": "a calculated one from the Materials Project"}, "ground_state": {"method": "r²SCAN+U", "program": "our DFT code", "energy_above_hull_meV_per_atom": 0, "magnetic_order": "ferromagnetic", "kind_of_order_is_decided_in_this_method": false}, "notes_on_the_results": {"notes": ["What a shell has below the lowest energy that is counted, as in the 2s bands of N, O and F, is left out, so its count can be short. That limit may run through a band here, so the marks and centres of P 3p may depend on it.", "The highest energy at which K 3p holds most of the states is −10.18 eV, with no empty range between that and the next filled states.", "The remaining notes are on the crystal's structure and ground state.", "The magnetic order is undecided, since the lowest states are too close to rank with confidence.", "The gap depends on the order: in r²SCAN+U and on the same k-points, another state, with opposed spins and no net moment, has a gap that is 0.06 eV wider.", "The electrons with a U may settle in several states, and this is the lowest that a search found in this cell."]}, "run_times": {"this_property": ["Our DFT code, r²SCAN+U single point with density of states (38 atoms, 36 k-points, 7×7×7 k-mesh for the density of states, spin-polarised): 5.7 min on 16 vCPUs (AMD EPYC)."]}}